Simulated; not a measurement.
{"formula": "FeS2", "space_group": "Pa-3", "property": "the elastic constants, and the bulk, shear and Young's moduli", "method": {"name": "small strains, starting from the crystal as relaxed in rev-vdW-DF2", "program": "VASP 6.6.1", "run_in": "rev-vdW-DF2", "as_run": ["VASP strained the relaxed crystal, in rev-vdW-DF2."], "in_general": "The cell is strained slightly along each independent direction, its atoms are relaxed, and the elastic constants are read from the stresses, in the ground state's own method and magnetic order. The moduli are Hill's means for a dense polycrystal at 0 K. They say how a perfect crystal gives at first, and nothing of when it yields or breaks. Our DFT code, VASP or ABINIT gives the forces and stresses, and our own scripts fit the constants to them. Outside our DFT code they also relax the atoms, and they correct VASP's stress for its cutoff."}, "notes": ["VASP strained the relaxed crystal, in rev-vdW-DF2."], "structure": {"cell": {"a": 5.387}, "sites": [["Fe", "4a", 0, 0, 0], ["S", "8c", 0.382, 0.382, 0.382]], "relaxed_in": "rev-vdW-DF2", "starting_structure": "a measured one from the Crystallography Open Database"}, "values": {"bulk_modulus_in_GPa": 163, "shear_modulus_in_GPa": 141, "Young's_modulus_in_GPa": 328}, "notes_on_the_results": {"notes": ["Elastic constants in GPa (atoms relaxed under strains of about 1%): C₁₁ = 415, C₁₂ = 37.7, C₄₄ = 116.", "A polycrystal, by Hill's mean: bulk modulus 163 GPa, shear modulus 141 GPa, Young's modulus 328 GPa, Poisson's ratio 0.17."]}, "run_times": {"this_calculation": ["The learned potential PET-OMat, finite-difference Hessian to precondition DFT's relaxation, 2 runs (12 atoms): 7 to 8 s each on 4 vCPUs (AMD EPYC).", "VASP, rev-vdW-DF2 relaxation in a fixed cell for the elastic constants, 2 runs (12 atoms, 11×11×11 k-mesh, 2 steps): 13 to 19 min each on 16 vCPUs (AMD EPYC).", "Together these used 8.7 vCPU-hours."]}}